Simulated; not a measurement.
{"formula": "Mg3Pt12Sb", "space_group": "P4/mmm", "property": "relaxed structure and formation energy", "method": {"name": "r²SCAN", "program": "our DFT code", "known_error": "On alloys and other crystals with few anions or none in our tests, it missed measured formation enthalpies by 0.05 eV per atom and volumes by 1.5% on average. Its competing phases and elements may have used any of our builds. Put on one zero, their energies agreed within 0.13 meV per atom in nine of ten, but about one magnetic run in fifty ended in another state."}, "notes": ["A learned potential took the relaxation's first steps, and DFT finished it. No distortion of lower symmetry was looked for, except any that an order of spins or orbitals brings, so the crystal may be unstable against one.", "The values with spin–orbit coupling rest on a further run, with no atom moved. All the others leave it out. In our tests on six compounds, our DFT code and VASP differed by 0.01 eV per atom on average in the coupling's effect on the formation energy.", "The hull is built from a list of measured and predicted phases of these elements, in the same method. Most of those were relaxed by a learned potential and then loosely by DFT, which in a few left the potential's cell as it was.", "In our tests the cohesive energies of 22 transition metals missed by 0.4 eV per atom on average, and a compound carries its elements' errors in proportion.", "The states at the Fermi level are averaged over about 0.1 eV.", "A label such as Mg1 counts that element's sites, in the structure's order.", "The formation energy is relative to hcp Mg, fcc Pt and rhombohedral Sb.", "Our list of phases has no other structure of this formula, so none was compared."], "values": {"formation_energy_eV_per_atom": -0.531, "energy_above_hull_meV_per_atom": 20, "cohesive_energy_eV_per_atom": 5.27, "band_gap_eV": 0.0, "states_at_fermi_level_per_eV_per_atom": 0.74, "unenhanced_sommerfeld_coefficient_mJ_per_K2_per_mol_of_atoms": 1.74, "density_g_per_cm3": 16.98, "volume_Å3_per_atom": 15.5, "magnetic_order": "none", "formation_energy_with_spin_orbit_eV_per_atom": -0.497, "band_gap_with_spin_orbit_eV": 0.0, "states_at_fermi_level_with_spin_orbit_per_eV_per_atom": 0.76, "dimensions_of_bonding": 3, "is_polar": false, "nearest_neighbours_Å": {"Mg–Pt": 2.76, "Pt–Pt": 2.77, "Pt–Sb": 2.79}, "neighbours": {"Mg1 and Mg2": "12 Pt at 2.76 to 2.80 Å [cuboctahedron]", "Pt1, Pt3 and Pt4": "8 Pt at 2.77 to 2.79 Å and 4 Mg at 2.76 to 2.79 Å [cuboctahedron]", "Pt2": "4 Sb at 2.79 Å and 8 Pt at 2.88 Å [cuboctahedron]", "Pt5": "8 Pt (2 at 2.77, 4 at 2.79 and 2 at 2.88 Å), 2 Mg at 2.80 Å and 2 Sb at 2.88 Å [cuboctahedron]", "Sb": "12 Pt (4 at 2.79 and 8 at 2.88 Å) [cuboctahedron]"}, "shortest_distances_of_other_pairs_Å": {"Mg–Mg": 3.89, "Sb–Sb": 3.94}, "lowest_mixture_of_other_formulas": [{"formula": "MgPt3", "space_group": "Pm-3m", "share_of_atoms": 0.438, "formation_energy_eV_per_atom": -0.625, "structure_is_from": "the Materials Project"}, {"formula": "MgPt5Sb", "space_group": "P4/mmm", "share_of_atoms": 0.438, "formation_energy_eV_per_atom": -0.535, "structure_is_by_analogy": true}, {"formula": "MgPt7", "space_group": "Fm-3m", "share_of_atoms": 0.125, "formation_energy_eV_per_atom": -0.348, "structure_is_from": "the Materials Project"}], "energy_above_that_mixture_meV_per_atom": 20}, "structure": {"cell": {"a": 3.945, "c": 15.935}, "sites": [["Mg", "1a", 0, 0, 0], ["Mg", "2g", 0, 0, 0.2439], ["Pt", "1c", 0.5, 0.5, 0], ["Pt", "1d", 0.5, 0.5, 0.5], ["Pt", "2h", 0.5, 0.5, 0.2458], ["Pt", "4i", 0, 0.5, 0.1225], ["Pt", "4i", 0, 0.5, 0.3682], ["Sb", "1b", 0, 0, 0.5]], "relaxed_in": "r²SCAN", "before_relaxation": {"source": "a calculated one from the Alexandria database", "space_group": "P4/mmm", "cell": {"a": 3.98, "c": 16.052}, "sites": [["Mg", "1a", 0, 0, 0], ["Mg", "2g", 0, 0, 0.2439], ["Pt", "1c", 0.5, 0.5, 0], ["Pt", "1d", 0.5, 0.5, 0.5], ["Pt", "2h", 0.5, 0.5, 0.2459], ["Pt", "4i", 0, 0.5, 0.1225], ["Pt", "4i", 0, 0.5, 0.3683], ["Sb", "1b", 0, 0, 0.5]]}}, "notes_on_the_results": {"notes": ["The relaxed crystal is itself among the listed phases, one from Alexandria.", "No lower state came from starting with parallel or opposed spins."]}, "run_times": {"relaxation_and_ground_state": ["The learned potential PET-MAD, first guess at the structure, which DFT may not use (16 atoms): 21 s on 4 vCPUs (AMD EPYC).", "Our DFT code, r²SCAN single point, 2 runs (16 atoms): 14 s (32 k-points, spin-polarised) and 16 s (243 k-points, light settings) on 4 vCPUs (AMD EPYC).", "Our DFT code, r²SCAN single point, 13 runs (16 atoms): from 8 s to 20 s (both of those: 243 k-points, spin-polarised, light settings) on 16 vCPUs (AMD EPYC), summing to 2.7 min.", "Our DFT code, r²SCAN relaxation, 2 runs (16 atoms): 14 s (196 k-points, 6 steps) and 30 s (864 k-points, 5 steps) on 16 vCPUs (AMD EPYC).", "Our DFT code, r²SCAN single point with band energies (16 atoms, 196 k-points, bands at 111 k-points): 18 s on 16 vCPUs (AMD EPYC).", "Our DFT code, r²SCAN single point with density of states (16 atoms, 98 k-points, 784-point k-mesh for the density of states): 11 s on 16 vCPUs (AMD EPYC).", "Our DFT code, r²SCAN+SOC single point with density of states (16 atoms, 98 k-points, 784-point k-mesh for the density of states): 39 s on 16 vCPUs (AMD EPYC).", "Together these used 77 vCPU-minutes."]}}